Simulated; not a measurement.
{"formula": "GdBiO2I2", "space_group": "P4mm", "property": "relaxed structure and formation energy", "method": {"name": "r²SCAN+rVV10", "program": "dft", "known_error": "On layered crystals in our tests, it missed measured formation enthalpies by 0.08 eV per atom and volumes by 1.9% on average. Its competing phases and elements may have used any of our builds. Put on one zero, their energies agreed within 0.13 meV per atom in nine of ten, but about one magnetic run in fifty ended in another state."}, "notes": ["A learned potential took the relaxation's first steps, and DFT finished it. No distortion of lower symmetry was looked for, except any that an order of spins or orbitals brings, so the crystal may be unstable against one.", "The values with spin–orbit coupling rest on a further run, with no atom moved and the spins started along c. All the others leave it out. In our tests on four compounds of Pb, formation energies lay 0.12 eV per atom below measured enthalpies on average without the coupling, and 0.03 below with it.", "The hull is built from a list of measured and predicted phases of these elements, in the same method. Most of those were relaxed by a learned potential and then loosely by DFT, which in a few left the potential's cell as it was.", "Without spin–orbit coupling, which lowers free atoms of Tl, Pb, Bi and Po, the cohesive energy is too high.", "A label such as I1 counts that element's sites, in the structure's order.", "Our list of phases has no other structure of this formula, so none was compared.", "Its gap is called direct or indirect in the zone of the magnetic cell, which is twice as large as the crystal's primitive cell and folds its bands.", "Without spin–orbit coupling, a wide gap in r²SCAN+rVV10 of an oxide of Bi is typically within about 10% of the measured edge of absorption.", "With spin–orbit coupling a gap in r²SCAN+rVV10 is usually too narrow, so it needn't be nearer the real one than the gap without.", "r²SCAN+rVV10 can choose the wrong magnetic order, or give one to a crystal that really has none."], "structure": {"cell": {"a": 3.977, "c": 9.212}, "sites": [["Gd", "1a", 0, 0, 0], ["Bi", "1b", 0.5, 0.5, 0.2542], ["O", "2c", 0.5, 0, 0.1226], ["I", "1a", 0, 0, 0.4579], ["I", "1b", 0.5, 0.5, 0.8003]], "relaxed_in": "r²SCAN+rVV10", "before_relaxation": {"source": "a calculated one from the Open Quantum Materials Database", "space_group": "P4mm", "cell": {"a": 3.987, "c": 9.262}, "sites": [["Gd", "1a", 0, 0, 0], ["Bi", "1b", 0.5, 0.5, 0.2547], ["O", "2c", 0.5, 0, 0.1207], ["I", "1a", 0, 0, 0.4573], ["I", "1b", 0.5, 0.5, 0.7983]]}}, "values": {"formation_energy_eV_per_atom": -2.041, "energy_above_hull_meV_per_atom": 12, "cohesive_energy_eV_per_atom": 4.61, "band_gap_eV": 2.16, "gap_is_direct": false, "least_direct_gap_eV": 2.59, "density_g_per_cm3": 7.43, "volume_Å3_per_atom": 24.28, "magnetic_order": "antiferromagnetic", "kind_of_order_is_decided_in_this_method": true, "net_moment_μB_per_formula_unit": 0.0, "formation_energy_with_spin_orbit_eV_per_atom": -1.958, "band_gap_with_spin_orbit_eV": 1.65, "dimensions_of_bonding": 2, "is_polar": true, "nearest_neighbours_Å": {"Gd–O": 2.29, "Bi–O": 2.33, "Gd–I": 3.36, "Bi–I": 3.38}, "neighbours": {"Gd": "4 O at 2.29 Å and 4 I at 3.36 Å [GdO₄I₄ square antiprism; 1 more I at 4.22 Å]", "Bi": "4 O at 2.33 Å and 4 I at 3.38 Å [BiO₄I₄ square antiprism]", "O": "2 Gd at 2.29 Å and 2 Bi at 2.33 Å", "I1": "4 Bi at 3.38 Å", "I2": "4 Gd at 3.36 Å"}, "shortest_distances_of_other_pairs_Å": {"Gd–Bi": 3.66, "Gd–Gd": 3.98, "Bi–Bi": 3.98}, "lowest_mixture_of_other_formulas": [{"formula": "GdBi2O4I", "space_group": "P4/mmm", "share_of_atoms": 0.444, "formation_energy_eV_per_atom": -2.115, "structure_is_from": "the Materials Project"}, {"formula": "GdOI", "space_group": "P4/nmm", "share_of_atoms": 0.333, "formation_energy_eV_per_atom": -2.996, "structure_is_by_analogy": true}, {"formula": "BiI3", "space_group": "R-3", "share_of_atoms": 0.222, "formation_energy_eV_per_atom": -0.513, "structure_is_from": "the Materials Project"}], "energy_above_that_mixture_meV_per_atom": 12}, "notes_on_the_results": {"notes": ["Through its 4 O and 4 I, Gd shares faces with 4 Gd, edges with 4 Bi, and corners with 4 Gd. Through its 4 O and 4 I, Bi shares faces with 4 Bi, edges with 4 Gd, and corners with 4 Bi.", "The strongest bonds, judged by their lengths, form layers, and the shortest contact between those is I–I at 4.23 Å.", "The formation energy is relative to ferromagnetic hcp Gd, rhombohedral Bi, O₂ molecules and solid I₂."]}, "run_times": {"relaxation_and_ground_state": ["The learned potential PET-OMat, first guess at the structure, which DFT may not use (6 atoms): 8 s on 4 vCPUs (Intel Xeon).", "r²SCAN+rVV10 single point, 8 runs (spin-polarised): from 8 s (6 atoms, 75 k-points, light settings) to 18 s (12 atoms, 32 k-points, light settings) on 4 vCPUs (Intel Xeon), summing to 97 s.", "r²SCAN+rVV10 relaxation (6 atoms, 64 k-points, spin-polarised, 8 steps): 49 s on 4 vCPUs (Intel Xeon).", "r²SCAN+rVV10 relaxation, 2 runs (spin-polarised): 14 s (12 atoms, 128 k-points, 2 steps) and 16 s (6 atoms, 256 k-points, 4 steps) on 16 vCPUs (Intel Xeon).", "r²SCAN+rVV10 single point with band energies, 3 runs (12 atoms, 128 k-points, spin-polarised): from 10 s (bands at 6 k-points) to 17 s (bands at 43 k-points) on 16 vCPUs (Intel Xeon), summing to 43 s.", "r²SCAN+rVV10 single point with band energies (12 atoms, 36 k-points, bands at 12 k-points, spin-polarised): 35 s on 4 vCPUs (Intel Xeon).", "r²SCAN+rVV10+SOC single point with band energies, 2 runs (12 atoms, 36 k-points): 24 s (bands at 12 k-points) and 26 s (with a search for the band edges over many further k-points) on 16 vCPUs (Intel Xeon).", "Together these used 45 vCPU-minutes."]}}